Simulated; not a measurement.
{"property": "hyperfine couplings of a paramagnetic defect, as ESR and ENDOR would see them", "host": "hexagonal La₂O₃", "formula": "La2O3", "defect": "Mn on a site of La", "symbol": "Mn_La", "charge": -1, "spin_S": "5/2", "method": "Every coupling is calculated by DFT, and not measured, in the plane-wave PAW program VASP 6.6.1 (a patched build), with the tensors as in Szász, Hornos, Marsman and Gali (Phys. Rev. B 88, 075202). Each is under its method's name: the screened hybrid HSE06; DD-PBE0, an unscreened hybrid with a share of 1/ε∞ = 0.225 of exact exchange (with ε∞ from r²SCAN in our DFT code); the meta-GGA r²SCAN; or the GGA PBEsol. With less exact exchange a trapped carrier tends to spread further. The cell has 120 sites, on r²SCAN's lattice from our DFT code, with the Γ point alone, a cutoff of 400 eV and the PAW files La_GW, Mn_pv and O. The starting structure and the spin came from an earlier search over sites, shapes and spins, in r²SCAN and HSE06 in our DFT code. HSE06 relaxed it at that spin, aiming at forces under 0.05 eV/Å. Each method was then made self-consistent at that one structure and spin, from HSE06's orbitals. The contact term includes VASP's perturbative term for the core's polarisation at Mn and O, which VASP finds with a GGA's potential in every method. It leaves out the frozen core's polarisation at La. No quadrupole coupling is given for La, as the field gradient there depends too much on the PAW file or on spin–orbit coupling. No zero-field splitting is given, since this method can't give one for spins on heavier atoms or on separate anions. The calculation is scalar-relativistic, with no spin–orbit coupling, and so has no g shift and no orbital term. It has no vibrations either. Nuclear spins, moments and abundances are from EasySpin's table, after Stone (IAEA INDC(NDS)-0658 and 0650).", "lab_check": "For transition-metal guests' own nuclei, the method missed its check against 28 measured couplings: HSE06's median error in a coupling's size was 39%, with 8 within 30%. DD-PBE0's was 39%, r²SCAN's 51% and PBEsol's 48%. Even the 16 d³ and d⁵ ions of V to Fe, which have little orbital moment, were all too small in size in HSE06, by 30 to 57%. The 5 d⁷ and d⁸ ions of Co, Ni and Cu, whose orbital term is left out, were all too large, by 15 to 216%. For nuclei other than transition-metal guests' own, the method passed its check against 73 measured couplings of 45 centres: HSE06's median error in a coupling's size was 7%, with 65 within 30%. DD-PBE0's was 7%, r²SCAN's 10% and PBEsol's 19%. HSE06's median error in 16 measured quadrupole couplings' sizes was 8%, and 58 of 71 centres had the point group of their source's model. Signs weren't checked, and many of the measured values were read from abstracts or from others' tables. Another 8 measured centres have no finished calculation.", "known_error": "In tests in HSE06 on a few centres, the largest coupling of the atom with the most spin changed by up to 7% in a cell twice as large (5 centres, in SiC, AlN, Si₃N₄ and HfO₂), by up to 3% with a higher cutoff and finer grids (9 centres), and by under 1% when relaxed further (10). In the first two of those tests, weaker couplings changed by up to 11% and 6%. All of those were at the Γ point. For five more centres in smaller cells of InGaZnO₄, In₂O₃ and ZnO, three of them at a mean-value point, the higher cutoff and finer grids changed none by over 4%. In narrower gaps the spin reaches further, and the errors are larger: for Se⁺ in Si, in PBEsol, 512 sites on a mesh changed the nearest Si's coupling by about 20%, and a weaker one by over a factor of two. Each PAW file was tested on a few small radicals or free ions, against all-electron X2C in PySCF in the same functional, with the coupling's operator by our own code. Each isotope below has VASP's error in a for the worst test with s-like spin, and for the worst with pure p or d spin, whose a comes from polarisation alone, where there was such a test. Those errors are percentages of the all-electron HSE06 value, and a positive one lies on the side away from zero. With p or d spin, much of r²SCAN's and PBEsol's difference from HSE06 in a is this error in the core's treatment, so b and the atoms' spins compare the functionals more fairly. The field gradients weren't tested in that way. Quadrupole couplings of B, Zn, Ga, Ge and In may be somewhat off. Searching 47 defects again, with three times the random moves, found a state that was over 0.1 eV lower at 5 of their 154 stable charges (3%), all in oxides.", "definitions": "Couplings are for H = S·A·I, with the state's whole spin S, and include the sign of the isotope's magnetic moment. The isotropic part a is the contact term. The axial part b is half of the dipolar principal value of largest size, so an axial tensor has a + 2b along its axis and a − b across it. At g = 2, 28.0 MHz splits a line by 1 mT. Vzz is the electric field gradient's principal value of largest size, and η is |Vxx − Vyy|/|Vzz|. In the methods other than HSE06, b and Vzz are from the principal values whose axes lie nearest to HSE06's. An atom's spin is the net spin, in electrons, of all the space that is nearer to it than to any other atom, so a vacancy's is shared among its neighbours. The parts by angular momentum are those within its PAW sphere, which misses much of a diffuse orbital and can take in some of a neighbour's. Places are in Å from the defect's middle. They and the axes are in the Cartesian frame of the primitive cell below. A small v is a vacancy.", "notes": ["Spin lies in the d shell of Mn. Except in high-spin d⁵ and octahedral d³, the missing orbital term can change its couplings by up to a factor of three, or even their sign."], "structure_in_HSE06": {"in_words": "One Mn lies 0.62 Å from a 7-fold site of La, with 4 O at 2.08 to 2.15 Å.", "atoms_as_element_x_y_z_spin": ["Mn 0.00 0.00 0.00 4.66", "O 0.00 -2.07 -0.07 0.06", "O -1.80 1.04 -0.06 0.06", "O 1.80 1.04 -0.06 0.06", "O 0.00 0.01 -2.15 0.07", "O -2.22 -1.29 2.22 0.01", "O 2.23 -1.29 2.22 0.01", "O 0.00 2.59 2.21 0.01", "La 0.00 -2.29 -2.54 0.00", "La -1.99 1.15 -2.53 0.00", "La 2.00 1.14 -2.53 0.00"]}, "spin_on_all_atoms_by_element": {"HSE06": {"La": 0.03, "Mn": 4.66, "O": 0.31}, "DD-PBE0": {"La": 0.03, "Mn": 4.65, "O": 0.32}, "r²SCAN": {"La": 0.04, "Mn": 4.59, "O": 0.36}, "PBEsol": {"La": 0.07, "Mn": 4.48, "O": 0.45}}, "isotopes": {"⁵⁵Mn": {"I": "5/2", "γ/2π_MHz/T": 10.529, "Q_barn": 0.33, "natural_abundance_percent": 100.0, "tests_on_radicals": {"with pure d spin": {"all_electron_a_in_HSE06_MHz": -291, "VASP's_error_percent": {"HSE06": -9, "r²SCAN": 13, "PBEsol": 0}}}}, "¹⁷O": {"I": "5/2", "γ/2π_MHz/T": -5.774, "Q_barn": -0.0256, "natural_abundance_percent": 0.038, "tests_on_radicals": {"with s-like spin": {"all_electron_a_in_HSE06_MHz": -275, "VASP's_error_percent": {"HSE06": 3, "r²SCAN": 15, "PBEsol": 6}}, "with pure p spin": {"all_electron_a_in_HSE06_MHz": -58.8, "VASP's_error_percent": {"HSE06": 5, "r²SCAN": 69, "PBEsol": 19}}, "VASP's_error_in_b_in_HSE06_percent": 2}}, "¹³⁹La": {"I": "7/2", "γ/2π_MHz/T": 6.061, "Q_barn": 0.2, "natural_abundance_percent": 99.91, "tests_on_radicals": {"with pure d spin": "none", "with s-like spin": {"all_electron_a_in_HSE06_MHz": 2920, "VASP's_error_percent": {"HSE06": -8, "r²SCAN": -11, "PBEsol": -17}}, "VASP's_error_in_b_in_HSE06_percent": -2}}}, "about_the_shells": "No symmetry was imposed on the runs. The approximate point group has those of the crystal's operations that keep the nearby atoms within 0.07 Å (0.2 Å in a flexible network, if its bonds match), and the main spins and their couplings within 15%, in HSE06 or on a mesh if one was run. Spins and tensors are averaged over it, since the supercell and its k-point often have less symmetry than the defect. Where they split like nuclei by more than that, the group found is too low. A shell is the nuclei of one element that lie about as far from the defect's middle and whose principal values match within about 5% of the largest, by symmetry or by chance. Its values are their mean, and its place, neighbours and axis are those of one of them. Only the defect's own atoms, those with the most spin and the most strongly coupled are given, and none that lies nearly as close to the defect's image in the next cell. The values are for one frozen structure, whose spin can be gathered on fewer atoms than ESR finds. A real centre that hops or tunnels between like distortions shows their average, and one on another of the host's sites may differ.", "approximate_point_group": "C3v", "shells": [{"nucleus": "⁵⁵Mn", "count": 1, "role": "the defect's own and the one with the most spin in HSE06", "place_Å": "0.00 0.00 0.00", "neighbours": "4 O at 2.08 to 2.15 Å", "spin_on_each_atom": {"HSE06": 4.663, "DD-PBE0": 4.651, "r²SCAN": 4.593, "PBEsol": 4.481}, "spin_in_its_sphere_in_HSE06": {"s": 0.03, "p": 0.04, "d": 4.436}, "isotropic_a_MHz": {"HSE06": -117, "DD-PBE0": -115, "r²SCAN": -79.9, "PBEsol": -82.8}, "core's_part_of_a_in_HSE06_MHz": -233, "axial_b_MHz": {"HSE06": -1.84, "DD-PBE0": -1.8, "r²SCAN": -1.78, "PBEsol": -0.84}, "principal_values_in_HSE06_MHz": [-121, -116, -116], "axis_of_b_in_HSE06": "0.00 0.00 1.00", "quadrupole_coupling_eQVzz/h_MHz": {"HSE06": 46.6, "DD-PBE0": 46.0, "r²SCAN": 45.1, "PBEsol": 39.2}, "η_in_HSE06": 0.0}, {"nucleus": "¹⁷O", "count": 1, "place_Å": "0.00 0.01 -2.15", "from_the_nearest_atom_with_the_most_spin_Å": 2.15, "neighbours": "1 Mn at 2.15 Å and 3 La at 2.33 Å", "spin_on_each_atom": {"HSE06": 0.072, "DD-PBE0": 0.074, "r²SCAN": 0.082, "PBEsol": 0.098}, "spin_in_its_sphere_in_HSE06": {"s": 0.004, "p": 0.043}, "isotropic_a_MHz": {"HSE06": -7.42, "DD-PBE0": -7.42, "r²SCAN": -8.92, "PBEsol": -7.24}, "core's_part_of_a_in_HSE06_MHz": 1.47, "axial_b_MHz": {"HSE06": -1.16, "DD-PBE0": -1.17, "r²SCAN": -1.23, "PBEsol": -1.19}, "principal_values_in_HSE06_MHz": [-9.74, -6.27, -6.27], "axis_of_b_in_HSE06": "0.00 0.00 1.00", "quadrupole_coupling_eQVzz/h_MHz": {"HSE06": -1.72, "DD-PBE0": -1.75, "r²SCAN": -1.81, "PBEsol": -2.03}, "η_in_HSE06": 0.0}, {"nucleus": "¹⁷O", "count": 3, "place_Å": "0.00 -2.07 -0.07", "from_the_nearest_atom_with_the_most_spin_Å": 2.08, "neighbours": "1 Mn at 2.08 Å and 3 La at 2.41 to 2.48 Å", "spin_on_each_atom": {"HSE06": 0.064, "DD-PBE0": 0.066, "r²SCAN": 0.074, "PBEsol": 0.09}, "spin_in_its_sphere_in_HSE06": {"s": 0.002, "p": 0.028}, "isotropic_a_MHz": {"HSE06": -4.14, "DD-PBE0": -4.1, "r²SCAN": -5.56, "PBEsol": -3.52}, "core's_part_of_a_in_HSE06_MHz": 1.01, "axial_b_MHz": {"HSE06": 0.4, "DD-PBE0": 0.41, "r²SCAN": 0.44, "PBEsol": 0.47}, "principal_values_in_HSE06_MHz": [-4.73, -4.35, -3.35], "axis_of_b_in_HSE06": "0.00 0.44 0.90", "quadrupole_coupling_eQVzz/h_MHz": {"HSE06": -1.53, "DD-PBE0": -1.55, "r²SCAN": -1.63, "PBEsol": -1.71}, "η_in_HSE06": 0.59}, {"nucleus": "¹³⁹La", "count": 3, "place_Å": "0.00 -2.29 -2.54", "from_the_nearest_atom_with_the_most_spin_Å": 3.42, "neighbours": "7 O at 2.33 to 2.79 Å", "spin_on_each_atom": {"HSE06": 0.001, "DD-PBE0": 0.001, "r²SCAN": 0.002, "PBEsol": 0.005}, "spin_in_its_sphere_in_HSE06": {"f": 0.001}, "isotropic_a_MHz": {"HSE06": 1.35, "DD-PBE0": 1.44, "r²SCAN": 1.5, "PBEsol": 2.83}, "axial_b_MHz": {"HSE06": 0.24, "DD-PBE0": 0.24, "r²SCAN": 0.23, "PBEsol": 0.28}, "principal_values_in_HSE06_MHz": [1.83, 1.11, 1.1], "axis_of_b_in_HSE06": "0.00 0.74 0.67"}, {"nucleus": "¹⁷O", "count": 3, "place_Å": "2.23 -1.29 2.22", "from_the_nearest_atom_with_the_most_spin_Å": 3.4, "neighbours": "5 La at 2.43 to 2.81 Å", "spin_on_each_atom": {"HSE06": 0.01, "DD-PBE0": 0.011, "r²SCAN": 0.012, "PBEsol": 0.015}, "spin_in_its_sphere_in_HSE06": {"s": 0.001, "p": 0.007}, "isotropic_a_MHz": {"HSE06": -0.84, "DD-PBE0": -0.85, "r²SCAN": -1.1, "PBEsol": -1.02}, "core's_part_of_a_in_HSE06_MHz": 0.22, "axial_b_MHz": {"HSE06": -0.48, "DD-PBE0": -0.49, "r²SCAN": -0.53, "PBEsol": -0.55}, "principal_values_in_HSE06_MHz": [-1.81, -0.38, -0.34], "axis_of_b_in_HSE06": "0.67 -0.39 0.63", "quadrupole_coupling_eQVzz/h_MHz": {"HSE06": 1.19, "DD-PBE0": 1.18, "r²SCAN": 1.02, "PBEsol": 1.07}, "η_in_HSE06": 0.22}, {"nucleus": "¹³⁹La", "count": 1, "place_Å": "0.00 0.02 -5.52", "from_the_nearest_atom_with_the_most_spin_Å": 5.52, "neighbours": "7 O at 2.35 to 2.81 Å", "spin_on_each_atom": {"HSE06": 0.002, "DD-PBE0": 0.002, "r²SCAN": 0.003, "PBEsol": 0.004}, "isotropic_a_MHz": {"HSE06": 0.56, "DD-PBE0": 0.57, "r²SCAN": 0.76, "PBEsol": 1.04}, "axial_b_MHz": {"HSE06": 0.18, "DD-PBE0": 0.18, "r²SCAN": 0.21, "PBEsol": 0.24}, "principal_values_in_HSE06_MHz": [0.91, 0.38, 0.38], "axis_of_b_in_HSE06": "0.00 0.00 1.00"}, {"nucleus": "¹³⁹La", "count": 6, "place_Å": "1.94 -3.34 0.60", "from_the_nearest_atom_with_the_most_spin_Å": 3.91, "neighbours": "7 O at 2.37 to 2.82 Å", "spin_on_each_atom": {"HSE06": 0.004, "DD-PBE0": 0.004, "r²SCAN": 0.005, "PBEsol": 0.007}, "spin_in_its_sphere_in_HSE06": {"d": 0.002, "f": 0.001}, "isotropic_a_MHz": {"HSE06": 0.39, "DD-PBE0": 0.41, "r²SCAN": 0.51, "PBEsol": 0.89}, "axial_b_MHz": {"HSE06": 0.14, "DD-PBE0": 0.14, "r²SCAN": 0.16, "PBEsol": 0.21}, "principal_values_in_HSE06_MHz": [0.67, 0.38, 0.12]}, {"nucleus": "¹³⁹La", "count": 3, "place_Å": "0.00 4.55 3.64", "from_the_nearest_atom_with_the_most_spin_Å": 5.83, "neighbours": "7 O at 2.39 to 2.73 Å", "spin_on_each_atom": {"HSE06": 0.0, "DD-PBE0": 0.001, "r²SCAN": 0.001, "PBEsol": 0.001}, "isotropic_a_MHz": {"HSE06": 0.35, "DD-PBE0": 0.37, "r²SCAN": 0.52, "PBEsol": 0.56}, "axial_b_MHz": {"HSE06": 0.11, "DD-PBE0": 0.11, "r²SCAN": 0.12, "PBEsol": 0.14}, "principal_values_in_HSE06_MHz": [0.57, 0.25, 0.23], "axis_of_b_in_HSE06": "0.00 0.83 0.56"}], "agreement_between_methods": {"about": "Each is against HSE06. The overlap is 1 − Σ|s − s′|/Σ(|s| + |s′|) over all atoms, and is 1 where their spins are the same. The counts and the mean are over the shells above that have a principal value of 5 MHz or more in HSE06, and the mean is of the changes' sizes, in the principal value whose axis lies nearest to that of HSE06's largest. DD-PBE0 has nearly HSE06's share of exact exchange in this host, so their agreement is little test.", "DD-PBE0": {"overlap_of_the_atoms'_spins": 1.0, "shells_with_the_same_sign_of_a": "2 of 2", "same_strongest_shell": true, "mean_change_in_the_largest_principal_value_percent": 1}, "r²SCAN": {"overlap_of_the_atoms'_spins": 0.99, "shells_with_the_same_sign_of_a": "2 of 2", "same_strongest_shell": true, "mean_change_in_the_largest_principal_value_percent": 24}, "PBEsol": {"overlap_of_the_atoms'_spins": 0.96, "shells_with_the_same_sign_of_a": "2 of 2", "same_strongest_shell": true, "mean_change_in_the_largest_principal_value_percent": 16}}, "host_crystal": {"space_group": "P-3m1", "primitive_cell_Å": ["3.9352 0.0000 0.0000", "-1.9676 3.4080 0.0000", "0.0000 0.0000 6.1270"], "supercell_matrix": [[2, 4, 0], [2, -2, 0], [-1, -2, -2]], "nearest_image_Å": 13.6}, "run_times": ["a rough start in PBEsol or PBEsol+U, an HSE06 relaxation, and the couplings in HSE06 and then in the three other methods, in VASP (120 atoms): 10,212 s on 16 vCPUs (AMD EPYC)."]}